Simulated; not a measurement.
{"series": "W adatoms on Pt(111), under strain", "what_changes": "the biaxial strain", "about": "These values are gathered from the members' own records, and the series may have further members that aren't given here. A pair of members is compared in the methods that have both. The methods disagree on it if two put it in opposite orders, each by more than any stated margin, and it's otherwise too close to tell if one is within that margin. Signs are counted likewise. A percentage is null where the mean size is within the margin. Agreement between methods doesn't show that they're right.", "quantities": [{"quantity": "barrier for hopping, in the easiest direction, in eV", "methods_and_checks": [{"for": ["3% of biaxial compression", "1.5% of biaxial compression", "1.5% of biaxial tension", "3% of biaxial tension"], "about": "Plane-wave PAW in the DFT code. Sites and paths were searched on a learned potential that was corrected to each member's first method, and were converged in every semilocal one, while any hybrid's values are single points. A barrier for hopping is the highest saddle on the lowest route that was found from the adatom's lowest site to a copy of it, less that site's energy. On flat faces, mostly of metals, r²SCAN+rVV10's barriers have a median error of 26% against 87 measurements, which misses our mark of 20%. No strained, capped, alloyed or partly covered metal was among them."}, {"for": ["no strain"], "about": "Plane-wave PAW in the DFT code. Sites and paths were searched on a learned potential that was corrected to each member's first method, and were converged in every semilocal one, while any hybrid's values are single points. A barrier for hopping is the highest saddle on the lowest route that was found from the adatom's lowest site to a copy of it, less that site's energy. On flat faces, mostly of metals, r²SCAN+rVV10's barriers have a median error of 26% against 87 measurements, which misses our mark of 20%."}], "members": [{"member": "3% of biaxial compression", "note": "Its own record lists a doubt.", "r²SCAN+rVV10": 0.167, "PBEsol": 0.152, "RPBE": 0.158}, {"member": "1.5% of biaxial compression", "note": "Its own record lists a doubt.", "r²SCAN+rVV10": 0.281, "PBEsol": 0.267, "RPBE": 0.264}, {"member": "no strain", "note": "Its own record lists a doubt.", "r²SCAN+rVV10": 0.42, "PBEsol": 0.42, "RPBE": 0.381}, {"member": "1.5% of biaxial tension", "note": "Its own record lists a doubt.", "PBEsol": 0.545, "r²SCAN+rVV10": 0.553, "RPBE": 0.479}, {"member": "3% of biaxial tension", "note": "Its own record lists a doubt, and the adatom is only metastable on the surface.", "PBEsol": 0.629, "r²SCAN+rVV10": 0.611, "RPBE": 0.534}], "agreement": {"margin": 0.02, "all methods": {"on_each_member's_sign": {"agree": 5, "disagree": 0}, "on_each_pair's_order": {"agree": 10, "disagree": 0}}, "PBEsol against r²SCAN+rVV10": {"on_each_member's_sign": {"agree": 5, "disagree": 0}, "on_each_pair's_order": {"agree": 10, "disagree": 0}, "mean_difference": -0.0038, "mean_absolute_difference_as_percent_of_the_mean_size": 2.7, "mean_absolute_difference_in_changes_between_members_as_percent_of_their_mean_size": 6.9}, "RPBE against r²SCAN+rVV10": {"on_each_member's_sign": {"agree": 5, "disagree": 0}, "on_each_pair's_order": {"agree": 10, "disagree": 0}, "mean_difference": -0.0432, "mean_absolute_difference_as_percent_of_the_mean_size": 10.6, "mean_absolute_difference_in_changes_between_members_as_percent_of_their_mean_size": 16.6}}}, {"quantity": "barrier for exchange with a surface atom, in eV", "methods_and_checks": [{"for": ["3% of biaxial compression", "1.5% of biaxial compression", "1.5% of biaxial tension"], "about": "Plane-wave PAW in the DFT code. Sites and paths were searched on a learned potential that was corrected to each member's first method, and were converged in every semilocal one, while any hybrid's values are single points. In an exchange the adatom takes a surface atom's place, and that atom becomes the adatom. On flat faces, mostly of metals, r²SCAN+rVV10's barriers have a median error of 26% against 87 measurements, which misses our mark of 20%. No strained, capped, alloyed or partly covered metal was among them."}, {"for": ["no strain"], "about": "Plane-wave PAW in the DFT code. Sites and paths were searched on a learned potential that was corrected to each member's first method, and were converged in every semilocal one, while any hybrid's values are single points. In an exchange the adatom takes a surface atom's place, and that atom becomes the adatom. On flat faces, mostly of metals, r²SCAN+rVV10's barriers have a median error of 26% against 87 measurements, which misses our mark of 20%."}], "members": [{"member": "3% of biaxial compression", "note": "Its own record lists a doubt.", "r²SCAN+rVV10": 0.713, "PBEsol": 0.968, "RPBE": 0.663}, {"member": "1.5% of biaxial compression", "note": "Its own record lists a doubt.", "r²SCAN+rVV10": 0.891, "PBEsol": 1.19, "RPBE": 0.794}, {"member": "no strain", "note": "Its own record lists a doubt.", "r²SCAN+rVV10": 0.967, "PBEsol": 1.258, "RPBE": 0.863}, {"member": "1.5% of biaxial tension", "note": "Its own record lists a doubt.", "PBEsol": 0.83, "r²SCAN+rVV10": 0.713, "RPBE": 0.507}], "agreement": {"margin": 0.02, "all methods": {"on_each_member's_sign": {"agree": 4, "disagree": 0}, "on_each_pair's_order": {"agree": 5, "disagree": 0, "too_close_to_tell": 1}}, "PBEsol against r²SCAN+rVV10": {"on_each_member's_sign": {"agree": 4, "disagree": 0}, "on_each_pair's_order": {"agree": 5, "disagree": 0, "too_close_to_tell": 1}, "mean_difference": 0.24, "mean_absolute_difference_as_percent_of_the_mean_size": 29.3, "mean_absolute_difference_in_changes_between_members_as_percent_of_their_mean_size": 61.9}, "RPBE against r²SCAN+rVV10": {"on_each_member's_sign": {"agree": 4, "disagree": 0}, "on_each_pair's_order": {"agree": 5, "disagree": 0, "too_close_to_tell": 1}, "mean_difference": -0.114, "mean_absolute_difference_as_percent_of_the_mean_size": 13.9, "mean_absolute_difference_in_changes_between_members_as_percent_of_their_mean_size": 50.5}}}, {"quantity": "adsorption energy, in eV", "methods_and_checks": ["Plane-wave PAW in the DFT code. Sites and paths were searched on a learned potential that was corrected to each member's first method, and were converged in every semilocal one, while any hybrid's values are single points. An adsorption energy is from the clean slab and the free atom, and is negative where the atom binds. Against 26 measured adsorption energies of metal atoms, nearly all on metals, r²SCAN+rVV10's median error is 26% (0.53 eV; always guessing the measured median gives 15%), and it binds too strongly in 21. That misses our mark of 10%."], "members": [{"member": "3% of biaxial compression", "note": "Its own record lists a doubt.", "r²SCAN+rVV10": -5.76, "PBEsol": -6.493, "RPBE": -5.324}, {"member": "1.5% of biaxial compression", "note": "Its own record lists a doubt.", "r²SCAN+rVV10": -6.01, "PBEsol": -6.72, "RPBE": -5.568}, {"member": "no strain", "note": "Its own record lists a doubt.", "r²SCAN+rVV10": -6.372, "PBEsol": -7.061, "RPBE": -5.894}, {"member": "1.5% of biaxial tension", "note": "Its own record lists a doubt.", "PBEsol": -7.446, "r²SCAN+rVV10": -6.666, "RPBE": -6.231}, {"member": "3% of biaxial tension", "note": "Its own record lists a doubt, and the adatom is only metastable on the surface.", "PBEsol": -7.793, "r²SCAN+rVV10": -6.978, "RPBE": -6.508}], "agreement": {"margin": 0.02, "all methods": {"on_each_member's_sign": {"agree": 5, "disagree": 0}, "on_each_pair's_order": {"agree": 10, "disagree": 0}}, "PBEsol against r²SCAN+rVV10": {"on_each_member's_sign": {"agree": 5, "disagree": 0}, "on_each_pair's_order": {"agree": 10, "disagree": 0}, "mean_difference": -0.745, "mean_absolute_difference_as_percent_of_the_mean_size": 11.7, "mean_absolute_difference_in_changes_between_members_as_percent_of_their_mean_size": 10.4}, "RPBE against r²SCAN+rVV10": {"on_each_member's_sign": {"agree": 5, "disagree": 0}, "on_each_pair's_order": {"agree": 10, "disagree": 0}, "mean_difference": 0.452, "mean_absolute_difference_as_percent_of_the_mean_size": 7.1, "mean_absolute_difference_in_changes_between_members_as_percent_of_their_mean_size": 3.9}}}]}